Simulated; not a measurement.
{"formula": "C14H21N3OS", "space_group": "P-1", "property": "effective masses", "method": {"name": "r²SCAN+rVV10 without spin–orbit coupling or phonons, as the bare bands' conductivity masses, averaged over each edge's carriers at 300 K", "program": "The DFT code and BoltzTraP2 26.3.1"}, "notes": ["A carrier's mass is the harmonic mean over directions.", "The distance to the next band is the least at one k-point, among the states within 0.1 eV of the edge.", "A density-of-states mass gives the effective density of states at 300 K, and can lie under the conductivity mass where a band isn't parabolic.", "Values are capped at 50 mₑ. A heavier mass is only rough, and the interpolation's noise can make it far too light.", "Coordinates of k are in the reciprocal axes of the conventional cell.", "The remaining notes are on the crystal's structure and ground state.", "In a crystal of molecules, the gap in r²SCAN+rVV10 was typically 35 to 45% narrower than by G₀W₀ in our tests."], "values": {"electron_mass_mₑ": 4.6, "electron_masses_by_direction_mₑ": {"at 13° from the normal to the bc plane": 2.0, "at 11° from b": 6.9, "at 4° from the normal to the ab plane": "over 50"}, "electron_density_of_states_mass_mₑ": 4.7, "effective_density_of_conduction_states_at_300_K_per_cm3": 2.5e+20, "conduction_bottom_at": "zone-boundary point k = (−0.5, 0.5, 0.5)", "distance_to_the_next_conduction_band_eV": 0.08, "hole_mass_mₑ": 9.2, "hole_masses_by_direction_mₑ": {"at 19° from the normal to the bc plane": 5.3, "at 16° from b": 7.9, "normal to the ab plane": "over 50"}, "hole_density_of_states_mass_mₑ": 6.0, "effective_density_of_valence_states_at_300_K_per_cm3": 3.7e+20, "valence_top_at": "Γ", "distance_to_the_next_valence_band_eV": 0.0}, "structure": {"cell": {"a": 5.495, "b": 10.546, "c": 12.741, "alpha": 97.91, "beta": 98.06, "gamma": 95.67}, "sites": [["C", "2i", 0.0272, 0.1848, 0.4829], ["C", "2i", 0.0869, 0.7837, 0.9602], ["C", "2i", 0.1705, 0.0174, 0.7619], ["C", "2i", 0.1859, 0.1493, 0.7966], ["C", "2i", 0.2374, 0.7853, 0.5464], ["C", "2i", 0.2555, 0.6427, 0.5125], ["C", "2i", 0.3312, 0.8239, 0.6673], ["C", "2i", 0.3458, 0.9661, 0.7047], ["C", "2i", 0.3521, 0.6045, 0.1027], ["C", "2i", 0.3766, 0.2338, 0.7744], ["C", "2i", 0.4014, 0.4663, 0.7379], ["C", "2i", 0.4049, 0.376, 0.8214], ["C", "2i", 0.4501, 0.8167, 0.285], ["C", "2i", 0.4662, 0.9484, 0.3193], ["H", "2i", 0.0446, 0.0834, 0.4575], ["H", "2i", 0.0211, 0.9533, 0.7807], ["H", "2i", 0.0339, 0.5887, 0.9072], ["H", "2i", 0.0897, 0.2067, 0.5695], ["H", "2i", 0.048, 0.1872, 0.8412], ["H", "2i", 0.1538, 0.2426, 0.4438], ["H", "2i", 0.1431, 0.5841, 0.5564], ["H", "2i", 0.2002, 0.9685, 0.0362], ["H", "2i", 0.187, 0.6129, 0.4269], ["H", "2i", 0.2085, 0.7712, 0.7118], ["H", "2i", 0.2228, 0.448, 0.6856], ["H", "2i", 0.2544, 0.3904, 0.8679], ["H", "2i", 0.2981, 0.7529, 0.302], ["H", "2i", 0.3275, 0.986, 0.3638], ["H", "2i", 0.3589, 0.8419, 0.5041], ["H", "2i", 0.4188, 0.8615, 0.0513], ["H", "2i", 0.43, 0.5671, 0.7756], ["H", "2i", 0.446, 0.6203, 0.5282], ["H", "2i", 0.4537, 0.5489, 0.3111], ["H", "2i", 0.4632, 0.3292, 0.0163], ["H", "2i", 0.485, 0.2072, 0.3147], ["O", "2i", 0.1514, 0.5714, 0.1286], ["N", "2i", 0.1628, 0.6652, 0.9404], ["N", "2i", 0.2466, 0.8774, 0.0201], ["N", "2i", 0.3707, 0.6371, 0.0037], ["S", "2i", 0.2018, 0.1936, 0.0949]], "relaxed_in": "r²SCAN+rVV10", "starting_structure": "a measured one from the Crystallography Open Database"}, "ground_state": {"method": "r²SCAN+rVV10", "program": "dft", "energy_above_hull_meV_per_atom": 132, "magnetic_order": "none"}, "notes_on_the_results": {"notes": ["Electrons, whose edge lies at the zone-boundary point k = (−0.5, 0.5, 0.5): 2.03 mₑ at 13° from the normal to the bc plane, 6.87 at 11° from b and 75 at 4° from the normal to the ab plane, with a harmonic mean of 4.61. Their density-of-states mass, with all bands and valleys, is 4.68 mₑ. At the edge's own wavevector, the next band lies 0.23 eV higher. Among the states within 0.1 eV of the edge, that vertical distance falls to about 0.08 eV.", "Holes, whose edge lies at Γ: 5.27 mₑ at 19° from the normal to the bc plane, 7.88 at 16° from b and 94 normal to the ab plane, with a harmonic mean of 9.16. Their density-of-states mass, with all bands and valleys, is 6.03 mₑ. At the edge's own wavevector, the next band lies 0.17 eV lower. Among the states within 0.1 eV of the edge, that vertical distance falls to zero."], "on_the_method": {"known_error": "We have no test on crystals of molecules or on bands as narrow as its electrons' and holes', whose masses depend strongly on the functional, and whose real carriers often hop as small polarons."}}, "run_times": {"this_property": ["r²SCAN+rVV10 single point with band energies, 4 runs (80 atoms, 16 k-points): from 38 s (bands at 294 k-points) to 51 s (bands at 320 k-points) on 16 vCPUs, summing to 3.0 min.", "BoltzTraP2, band interpolation and Boltzmann transport (80 atoms, 10 bands, 297 irreducible k-points): 4 s on 4 vCPUs (AMD EPYC).", "Together these used 48 vCPU-minutes."]}}